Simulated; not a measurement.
{"formula": "RhAsS", "space_group": "P2_13", "property": "refractive index and optical absorption", "method": {"name": "r²SCAN by independent particles, moved to HSE06's gap, without excitons, local fields, phonons or spin–orbit coupling", "program": "dft", "known_error": "In our tests on 54 crystals with direct gaps over 1.2 eV, it missed the refractive index measured below the gap by 3% on average, while Abbe numbers were about a quarter too high, and absorption near the edge was often only half the measured."}, "notes": ["The onsets share the error of HSE06's gap. In our tests on 13 compounds of Ru, Rh or Os without moments, to which it gave under 2.3 eV, HSE06's gap was always wider than the measured one, by 0.35 eV on average.", "Coordinates of k are in the reciprocal axes of the conventional cell.", "The remaining notes are on the crystal's structure and ground state.", "The gap in r²SCAN is typically 20 to 30% too narrow, by our tests."], "caution": "Some of these results are doubtful; see the notes after them.", "values": {"refractive_index_at_long_wavelengths": 3.88, "electronic_permittivity": 15.1, "refractive_index_at_589_nm": 4.87, "abbe_number": null, "onset_of_direct_absorption_at_1_per_μm_eV": 2.25, "onset_above_band_gap_eV": 0.33, "onset_of_direct_absorption_at_10_per_μm_eV": 2.42, "direct_absorption_at_589_nm_per_μm": 0, "efficiency_of_an_ideal_solar_cell_0.5_μm_thick_by_direct_absorption_percent": 14.3}, "structure": {"cell": {"a": 5.808}, "sites": [["Rh", "4a", 0.2526, 0.2526, 0.2526], ["As", "4a", 0.6347, 0.6347, 0.6347], ["S", "4a", 0.8628, 0.8628, 0.8628]], "relaxed_in": "r²SCAN", "starting_structure": "a calculated one from the Materials Project"}, "ground_state": {"method": "r²SCAN", "program": "dft", "energy_above_hull_meV_per_atom": 7, "magnetic_order": "none"}, "notes_on_the_results": {"notes": ["Every transition is moved up by 0.50 eV, which makes the least direct gap 2.25 eV, as in HSE06. The band gap in HSE06 is 1.92 eV, and without phonons nothing is absorbed between the two.", "The transition across r²SCAN's least direct gap, at a point near k = (0.4, 0.31, 0), is weak: its Kane energy 2|p|²/m is 0.35 eV, as a mean over polarisations. The first transition at that point whose mean Kane energy is 1 eV or more lies 0.38 eV higher.", "Up to 9 eV, the mean ε₂, smoothed by 0.1 eV, has a peak of 26 at 3.0 eV.", "The index rises by 1.8793 from 656 to 486 nm, for an Abbe number of 2.1, which doesn't count, since the crystal absorbs at or near those wavelengths.", "Sunlight (AM1.5G) offers 16.5 mA/cm² above the band gap of 1.92 eV, of which a film 500 nm thick on a mirror, with no reflection at its front, absorbs 9.7 by direct transitions. With only the radiative loss of a perfect absorber with that gap, a film's efficiency would be 14.3%. With so indirect a gap a real film also absorbs with a phonon's help, as silicon does, and could be far more efficient.", "The remaining notes are on the crystal's structure and ground state.", "The crystal lies 7 meV per atom above another structure of this formula, one built by analogy with a form of CoAsS, in space group Pca2_1."]}, "run_times": {"this_property": ["HSE06 single point with band energies (12 atoms, 5×5×5 k-mesh, bands at 6 k-points): 56 s on 16 vCPUs (AMD EPYC).", "r²SCAN single point with independent-particle optics (12 atoms, 5×5×5 k-mesh, 137 bands, k·p interpolation between the k-points): 41 s on 4 vCPUs (AMD EPYC).", "r²SCAN single point with independent-particle optics (12 atoms, 5×5×5 k-mesh, 1 k-point for the optics, 39 empty bands): 17 s on 4 vCPUs (AMD EPYC).", "Together these used 19 vCPU-minutes."]}}